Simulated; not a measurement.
{"formula": "BaCoF4", "space_group": "Cc", "property": "magnetic ground state among collinear orders", "method": {"name": "r²SCAN+U (U = 2.3 eV on Co)", "program": "dft", "known_error": "On oxides and halides with a U in our tests, it told rightly whether a magnet has a net moment or is an antiferromagnet in 158 of 184, missed measured ordered moments by 0.3 μB on average, and gave an order to 10 of 11 that really have none."}, "notes": ["The moments are spins alone, and a site's is that within a sphere whose radius is about 0.4 of its atom's shortest bond.", "A label such as F4 counts that element's sites, in the structure's order.", "In our tests on five chlorides and bromides, the gap in r²SCAN with a U was up to 1.5 eV too narrow. We have tested no fluoride, whose gap may be several eV too narrow.", "With a U, an order of the d orbitals can distort a crystal far more than it really does."], "caution": "Some of these results are doubtful; see the notes after them.", "structure": {"cell": {"a": 4.199, "b": 14.545, "c": 5.872, "beta": 90.09}, "sites": [["Ba", "4a", 0, 0.1463, 0], ["Co", "4a", 0.0032, 0.412, 0.9576], ["F", "4a", 0, 0.3335, 0.2348], ["F", "4a", 0.0028, 0.0781, 0.4491], ["F", "4a", 0.0071, 0.4714, 0.6395], ["F", "4a", 0.4976, 0.2004, 0.2587]], "relaxed_in": "r²SCAN+U (U = 2.3 eV on Co)", "starting_structure": "a measured one from the Crystallography Open Database"}, "values": {"magnetic_order": "antiferromagnetic", "kind_of_order_is_decided_in_this_method": true, "net_moment_μB_per_formula_unit": 0.0, "site_moments_μB": {"Co": [2.61, -2.61], "F4": [0.03, -0.03], "F1": [0.03, -0.03]}, "list_of_orders": [{"order": "the ground state's order (spins opposed in all of the Co–Co pairs at 3.90 Å, all at 4.20 Å and half at 5.94 Å)", "energy_meV_per_magnetic_atom": -21}, {"order": "spins opposed in half of the Co–Co pairs at 3.90 Å, all at 4.20 Å and half at 5.94 Å", "energy_meV_per_magnetic_atom": -17.3}, {"order": "spins opposed in none of the Co–Co pairs at 3.90 Å, all at 4.20 Å and half at 5.94 Å", "energy_meV_per_magnetic_atom": -13.6}, {"order": "spins opposed in all of the Co–Co pairs at 3.90 Å, none at 4.20 Å and all at 5.94 Å", "energy_meV_per_magnetic_atom": -7.9}, {"order": "parallel spins", "energy_meV_per_magnetic_atom": 0}]}, "measured": ["The measured magnetic order is antiferromagnetic, collinear, on a single crystal, at low temperature (quoted by Borisov et al., ACS Applied Materials & Interfaces, 2016).", "A real order can be non-collinear, or repeat over a longer distance than any of the few arrangements that are calculated."], "ground_state": {"method": "r²SCAN+U", "program": "dft", "energy_above_hull_meV_per_atom": 1}, "notes_on_the_results": {"notes": ["By their coarse meshes of k-points, the list's energies can be several meV off.", "The crystal's structure is within 0.1 Å of space group Cmc2_1.", "The crystal's relaxation began in space group Cmc2_1 with 12 atoms in the primitive cell, and didn't keep that symmetry.", "Spins are opposed in all of the Co–Co pairs at 3.90 Å and in all at 4.20 Å. The pairs that F bridges at over 140° are Co–F–Co at 3.90 Å (147°) and 4.20 Å (172°), all opposed.", "This is the lowest state found from ten collinear starts. The list's distances and energies, per Co, are from rougher runs with fewer k-points, on the structure relaxed from parallel spins. With the two compared states relaxed and with the full k-points, this state lies 21 meV per Co below parallel spins. The list leaves out further states, from −7.9 up.", "The electrons with a U may settle in several states, and this is the lowest that a search found in this cell. The orbitals with a U have less symmetry than the starting structure, and the atoms were free to follow."]}}